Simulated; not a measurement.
{"formula": "BaRu2Al9", "space_group": "P6/mmm", "property": "barrier to an atom's migration", "of": {"atom": "Al", "mechanism": "interstitial", "path": "the easiest that leads in all three directions"}, "method": {"name": "r²SCAN in a supercell, on paths from nudged elastic bands in the learned potential PET-MAD", "program": "The DFT code, with UPET 0.3.1 and ASE 3.30 for the paths", "known_error": ""}, "notes": ["The barrier is the least energy, above the lowest form of one isolated interstitial, at which the hops that were found join into one network in three directions. The energy to make the interstitial, its binding to other defects, and zero-point motion are left out.", "The supercell has 72 atoms and repeats every 11.5 Å, with the crystal's lattice held. The interstitial is neutral, since the crystal is a metal.", "The potential's own figures and the hops' lengths come from structures that the learned potential PET-MAD relaxed and DFT didn't. The potential was trained on r²SCAN.", "The limiting hop is that of DFT's path, and needn't be the one that sets the potential's own barrier.", "An element's sites are numbered in the order in which the structure lists them.", "The search follows a limited number of forms and hops, and can miss a lower path.", "Fixed settings of the search for hops, unless a run says otherwise: BFGS relaxes the defect's forms to 0.015 eV/Å or for 150 steps, whichever comes first. Each hop is first relaxed halfway along, in up to 5 of the roomiest ways past the atoms in between. Only hops that may bear on a barrier, and a few more, get a band, by one of those ways. Another way gets one only if its middle lies below that band's top, so a lower way can be missed. A band starts with 5 to 9 images between its ends, and has springs of 1 eV/Å² and the improved tangent. FIRE moves it to 0.3 eV/Å or for 25 steps, and then, with its top image climbing and looser limits for the others, to 0.04 eV/Å or for 80 steps. A band that passes a resting place is split there. A top image that hasn't settled is then moved on its own, by BFGS. A hop is given up if its ends relax to other places, if over 0.12 eV/Å is left on its top image, or if an atom jumps over 2.2 Å between images. In a larger cell BFGS relaxes each form and saddle to 0.01 eV/Å or for 110 steps, with a saddle kept from moving along its unstable mode, or along its band if none is found. It counts as lost there if its fastest atom's distance to one of its 4 nearest neighbours changes by over 0.3 Å. Any band still running 120 minutes into the search is stopped, and so is any relaxation at 180 minutes.", "Fixed settings of the denser bands in PET-MAD: up to 12 hops that still have no saddle, and may decide the easiest path or the barrier that was asked for, get such bands from two starts, and keep the lower. Those have 7 to 35 images between their ends, whatever number the run has set, and springs of 5 eV/Å². FIRE moves them whole for up to 250 steps, and only then do their top images climb, by BFGS. They are given up 220 minutes into the search, and in this potential the search's other two limits on time are 180 minutes longer than usual.", "Fixed settings of DFT's correction of a hop: it takes up to 10 quasi-Newton steps, which start from the potential's force constants and move no atom over 0.2 Å. They end once the next is predicted to change the energy by under 0.02 eV, or 0.06 after the last that is allowed, and that change is added. A saddle whose first forces reach 0.15 eV/Å (rms) is also tested by a step off it, if any step is left."], "caution": "Some of these results are doubtful; see the notes after them.", "values": {"barrier_in_all_three_directions_eV": 1.1, "hops_calculated_in_DFT": [{"between": "two like forms of the interstitial", "atoms_move_by_Å": [4.02, 1.22, 1.22], "saddle_above_the_lowest_form_eV": 1.09}, {"between": "two like forms of the interstitial", "atoms_move_in_step": false, "atoms_move_by_Å": [2.53, 2.52, 1.23, 1.22], "saddle_above_the_lowest_form_eV": 1.1}, {"between": "two like forms of the interstitial", "atoms_move_by_Å": [2.85, 1.23, 1.22], "saddle_above_the_lowest_form_eV": 1.38}], "neighbours_of_the_atom_that_moves_farthest": {"at_the_limiting_saddle": "3 Al at 2.44 Å and 2 Ru at 2.56 Å", "nearest_other_atom_there": "Al at 2.96 Å"}, "by_the_learned_potential_alone": {"barrier_in_all_three_directions_without_size_correction_eV": null, "energies_along_the_limiting_hop_without_size_correction_eV": [0.0, 0.01, 0.06, 0.2, 0.46, 0.79, 1.12, 1.39, 1.53, 1.55, 1.48, 1.4, 1.34, 1.31, 1.31, 1.33, 1.35, 1.37, 1.36, 1.34, 1.31, 1.29, 1.3, 1.34, 1.39, 1.38, 1.28, 1.08, 0.8, 0.5, 0.25, 0.09, 0.02, 0.0], "limiting_hop_bows_by_Å": 1.4}}, "structure": {"cell": {"a": 8.163, "c": 4.018}, "sites": [["Ba", "1a", 0, 0, 0], ["Ru", "2c", "1/3", "2/3", 0], ["Al", "3f", 0.5, 0, 0], ["Al", "6m", 0.2144, 0.4288, 0.5]], "relaxed_in": "r²SCAN", "starting_structure": "a calculated one from the Alexandria database"}, "ground_state": {"method": "r²SCAN", "program": "dft", "energy_above_hull_meV_per_atom": 36, "magnetic_order": "none"}, "notes_on_the_results": {"notes": ["As the potential relaxes it in this supercell, without DFT, the interstitial is a pair of Al atoms 2.45 Å apart, in place of one on a site of Al1.", "The barrier isn't corrected for the strain between the defect and its periodic copies, which is often worth 0.1 eV. The potential's correction, from a cell of 288 atoms (18.2 Å), wasn't applied, since the potential misses r²SCAN's energy for a form or saddle here by over 0.2 eV. With the larger cell's energies, the potential's own barrier would go from 1.57 to 1.13 eV. No elastic band was run there, and its forms and saddles were only relaxed again, so one of them may have turned into another.", "In the potential, and before any correction for the cell's size, the limiting hop has a resting place on the way, 0.26 eV below the saddle.", "On the potential's interstitial and saddle, r²SCAN found forces of 0.10 eV/Å (rms). Relaxing them in r²SCAN moved atoms by up to 0.25 Å. That took 1 step for the interstitial and 3 steps for the saddle.", "Of 9 candidate hops, the potential has a finished band for 7. The search dropped 1 of the 9 beforehand, for lying over about 5 eV halfway or for sliding to another resting place. With no correction for the cell's size, it has the limiting hop's top at 1.55 eV. The lowest hops that this calculation left to the potential are one in which 4 atoms move together, by 2.52, 2.52, 1.23 and 1.22 Å, with its top at 1.91 eV; one in which 4 atoms move together, by 2.53, 2.52, 1.22 and 1.22 Å, at 1.92 eV. Those with no finished band include one in which 4 atoms move, by 3.63, 3.62, 1.22 and 1.22 Å, whose roughly relaxed middle lies at 3.12 eV.", "The limiting hop has another hump, at 1.39 eV in the potential, which DFT didn't calculate, so the barrier may be higher.", "The easiest path, which crosses the crystal along c, takes 1.09 eV, by a calculation that rests partly on structures which only the potential relaxed. The search sought no hop to a further resting place, which the potential alone puts 1.34 eV above the lowest form in the cell of 72 atoms. That is below the potential's own top for the 1.09 eV hop, so a path by way of it might be lower.", "The potential's own barrier has no value, since the top of a hop that may decide the barrier changes from 1.57 to 1.13 eV between supercells of 72 and 288 atoms. Taken as they stand, its energies give 1.57 eV in this supercell.", "In the supercell the potential has 1.55 eV for the saddle that limits its own easiest path, and on the same structures, with no atom moved, a second potential, PET-OMat, has 1.13 eV."]}, "run_times": {"this_property": ["The learned potential PET-MAD, relaxations and nudged elastic bands for an interstitial's hops, then single points of the smaller cell in PET-OMat (73 atoms, at least 7 paths, minima and saddles relaxed again with 289 atoms): 2.0 h on 16 vCPUs (AMD EPYC).", "The learned potential PET-MAD, finite-difference Hessian to precondition DFT's steps, 4 runs (73 atoms): 46 to 61 s each on 4 vCPUs (Intel Xeon), summing to 3.4 min.", "r²SCAN single point, 13 runs (73 atoms, 50 k-points): 35 s to 3.0 min each on 16 vCPUs, summing to 23 min.", "Together these used 38 vCPU-hours."]}}